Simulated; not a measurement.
{"formula": "CaLa4Al2", "space_group": "R-3m", "property": "plasma frequency and Fermi velocity", "method": {"name": "r²SCAN", "program": "The DFT code and BoltzTraP2 26.3.1", "known_error": "In our tests on 28 metals, its plasma frequencies missed the measured ones by 13% in the median and were mostly too high, most of all in the magnets Fe and FeSn, at 1.7 and 2.6 times the measured."}, "notes": ["BoltzTraP2 interpolated the bands from 663 irreducible k-points. The sums over the Fermi surface are at 300 K, without spin–orbit coupling. The plasma frequency is Drude's, unscreened. All electrons are taken to have one mean free path λ, which isn't calculated. Correlations that make electrons heavier are left out."], "values": {"plasma_frequency_eV": 2.53, "rms_fermi_velocity_1e5_m_per_s": 3.31, "resistivity_times_mean_free_path_1e-16_ohm_m2": 26.3, "lowest_plasma_frequency_eV": 2.34, "highest_plasma_frequency_eV": 2.63, "resistivity_times_mean_free_path_along_best_axis_1e-16_ohm_m2": 25.0, "resistivity_times_mean_free_path_along_worst_axis_1e-16_ohm_m2": 29.4}, "structure": {"cell": {"a": 5.443, "c": 26.032}, "sites": [["Ca", "3a", 0, 0, 0], ["La", "6c", 0, 0, 0.1444], ["La", "6c", 0, 0, 0.3976], ["Al", "6c", 0, 0, 0.2674]], "relaxed_in": "r²SCAN", "starting_structure": "a calculated one from the Alexandria database"}, "ground_state": {"method": "r²SCAN", "program": "dft", "energy_above_hull_meV_per_atom": 67, "magnetic_order": "none"}, "notes_on_the_results": {"notes": ["The plasma frequency is 2.63 eV in the ab plane and 2.34 along c, with a root mean square of 2.53. On their own k-mesh, these sums have 0.71 states per eV and atom at the Fermi level.", "The resistivity times λ is 25.0 × 10⁻¹⁶ Ω m² in the ab plane and 29.4 along c, with a harmonic mean of 26.3."]}, "run_times": {"this_property": ["r²SCAN single point with band energies, 2 runs (7 atoms, 196 k-points): 18 s (bands at 48 k-points) and 20 s (bands at 98 k-points) on 4 vCPUs (AMD EPYC).", "r²SCAN single point with band energies, 5 runs (7 atoms, 196 k-points): from 11 s (bands at 320 k-points) to 15 s (bands at 663 k-points) on 16 vCPUs (AMD EPYC), summing to 70 s.", "BoltzTraP2, band interpolation and Boltzmann transport, 4 runs (7 atoms, 5 bands): from 2 s (48 irreducible k-points) to 4 s (663 irreducible k-points) on 4 vCPUs (Intel Xeon), summing to 11 s.", "Together these used 22 vCPU-minutes."]}}